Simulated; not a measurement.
{"formula": "SrFeRhO6", "space_group": "P312", "property": "electronic permittivity and Born charges", "method": {"name": "HSE06 perturbation theory, with the ions held, on the structure from r²SCAN+U (U = 2.5 eV on Fe), in its magnetic order and averaged over that order's domains", "program": "dft", "known_error": "In our tests of HSE06 on 15 magnetic insulators, beside four in which it gave no value or didn't finish, the electronic permittivity was typically 6% from the measured one, and no crystal's mean error was much over 10%, except in two compounds of Eu, whose values were 20 and 51% too high, but no tested crystal had a moment on a 4d or 5d metal."}, "notes": ["The indices and the reflectance, at normal incidence, hold well below the gap and above the vibrations, and the polarisability is by Clausius and Mossotti's relation. A single permittivity is a mean over directions, and the single index and the reflectance follow from the mean electronic permittivity. The principal indices are listed lowest first, and the birefringence is their spread.", "Tensors have x along a and y in the plane of a and b, and a Born tensor is that of the atom at its site's listed position, with a row for each direction of the field.", "The structure's stability wasn't tested in HSE06.", "The remaining notes are on the crystal's structure and ground state.", "r²SCAN+U can choose the wrong magnetic order, or give one to a crystal that really has none."], "caution": "Some of these results are doubtful; see the notes after them.", "values": {"electronic_permittivity": 7.44, "refractive_index": 2.73, "principal_refractive_indices": [1.908, 3.056, 3.056], "birefringence": 1.147, "reflectance_below_the_gap": 0.215, "electronic_polarisability_Å3_per_formula_unit": 19.2, "electronic_permittivity_tensor": [[9.34, 0, 0], [0, 9.34, 0], [0, 0, 3.64]], "born_charges_e": [{"site": "Sr", "mean": 2.93, "tensor": [[2.51, 0, 0], [0, 2.51, 0], [0, 0, 3.77]]}, {"site": "Fe", "mean": 5.32, "tensor": [[7.27, 0, 0], [0, 7.27, 0], [0, 0, 1.4]]}, {"site": "Rh", "mean": 5.52, "tensor": [[7.4, 0, 0], [0, 7.4, 0], [0, 0, 1.76]]}, {"site": "O", "mean": -2.3, "tensor": [[-3.69, -1.39, -0.2], [-1.4, -2.04, 0.6], [-0.26, 0.5, -1.16]]}]}, "structure": {"cell": {"a": 5.058, "c": 5.317}, "sites": [["Sr", "1a", 0, 0, 0], ["Fe", "1d", "1/3", "2/3", 0.5], ["Rh", "1f", "2/3", "1/3", 0.5], ["O", "6l", 0.0121, 0.3897, 0.6983]], "relaxed_in": "r²SCAN+U (U = 2.5 eV on Fe)", "starting_structure": "a calculated one from the Alexandria database"}, "ground_state": {"method": "r²SCAN+U", "program": "dft", "energy_above_hull_meV_per_atom": 98, "magnetic_order": "antiferromagnetic"}, "notes_on_the_results": {"notes": ["Where the gap without exact exchange is narrow or closed, as it is here, HSE06's electronic permittivity can be far off.", "The remaining notes are on the crystal's structure and ground state.", "The crystal's relaxation began in space group C2 with 9 atoms in the primitive cell, and ended within 0.03 Å of the higher symmetry of space group P312.", "Against the structure on which the magnetic orders were first compared, the lowest one's relaxation strains the crystal by up to 1.6% and shifts atoms by up to 0.07 Å.", "The crystal has moments on Rh, which has no U, and in our tests on such compounds the gap in r²SCAN+U was typically a third of HSE06's.", "The ground state leaves out spin–orbit coupling, which is strong on Rh, and can change or remove the moments, and with them the order and any gap."]}, "run_times": {"this_property": ["HSE06 single point (18 atoms, 30 k-points, spin-polarised): 23 min on 16 vCPUs (Intel Xeon).", "HSE06 DFPT permittivity and Born charges with their ground state (18 atoms, 30 k-points, further k-points of its own for the field's response, spin-polarised): 19 min on 32 vCPUs (Intel Xeon).", "Together these used 17 vCPU-hours."]}}